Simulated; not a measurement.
{"formula": "BaMg2RhGa", "space_group": "P4/mmm", "property": "plasma frequency and Fermi velocity", "method": {"name": "r²SCAN", "program": "The DFT code and BoltzTraP2 26.3.1", "known_error": "In our tests on 28 metals, its plasma frequencies missed the measured ones by 13% in the median and were mostly too high, most of all in the magnets Fe and FeSn, at 1.7 and 2.6 times the measured."}, "notes": ["BoltzTraP2 interpolated the bands from 385 irreducible k-points. The sums over the Fermi surface are at 300 K, without spin–orbit coupling. The plasma frequency is Drude's, unscreened. All electrons are taken to have one mean free path λ, which isn't calculated. Correlations that make electrons heavier are left out.", "These are the figures of the magnetic order that is given, and can change much with that order."], "caution": "The crystal's structure or ground state is in some doubt; see the notes after the results.", "values": {"plasma_frequency_eV": 3.22, "rms_fermi_velocity_1e5_m_per_s": 5.2, "resistivity_times_mean_free_path_1e-16_ohm_m2": 27.4, "lowest_plasma_frequency_eV": 2.83, "highest_plasma_frequency_eV": 3.89, "resistivity_times_mean_free_path_along_best_axis_1e-16_ohm_m2": 17.8, "resistivity_times_mean_free_path_along_worst_axis_1e-16_ohm_m2": 37.5, "spin_polarisation_of_current_percent": 21}, "structure": {"cell": {"a": 5.066, "c": 4.868}, "sites": [["Ba", "1a", 0, 0, 0], ["Mg", "2e", 0, 0.5, 0.5], ["Rh", "1d", 0.5, 0.5, 0.5], ["Ga", "1c", 0.5, 0.5, 0]], "relaxed_in": "r²SCAN", "starting_structure": "a calculated one from the Alexandria database"}, "ground_state": {"method": "r²SCAN", "program": "dft", "energy_above_hull_meV_per_atom": 12, "magnetic_order": "ferromagnetic", "kind_of_order_is_decided_in_this_method": false}, "notes_on_the_results": {"notes": ["The plasma frequency is 2.83 eV in the ab plane and 3.89 along c, with a root mean square of 3.22.", "The resistivity times λ is 37.5 × 10⁻¹⁶ Ω m² in the ab plane and 17.8 along c, with a harmonic mean of 27.4.", "The mean plasma frequency is 2.50 eV for the majority spin and 2.03 eV for the minority spin, which add in squares. In these sums the two spins have 0.25 and 0.12 states per eV and atom, with root-mean-square velocities of 4.90 and 5.79 × 10⁵ m/s. With one relaxation time, the current's spin polarisation is 21%, in favour of the majority spin.", "The remaining notes are on the crystal's structure and ground state.", "The magnetic order is undecided, since a rougher run with opposed spins, which are slight within the atomic spheres, ended near or below parallel spins and wasn't followed up. DFT often gives a metal weak moments that the real one lacks, so this one's may not be real."]}, "run_times": {"this_property": ["r²SCAN single point with band energies (5 atoms, 686 k-points, bands at 70 k-points, spin-polarised): 25 s on 4 vCPUs (AMD EPYC).", "r²SCAN single point with band energies, 4 runs (5 atoms, 686 k-points, spin-polarised): from 11 s to 16 s (both of those: bands at 320 k-points) on 16 vCPUs (AMD EPYC), summing to 51 s.", "BoltzTraP2, band interpolation and Boltzmann transport, 3 runs (5 atoms, 10 bands): from 6 s (70 irreducible k-points) to 10 s (385 irreducible k-points) on 4 vCPUs (AMD EPYC), summing to 23 s.", "Together these used 17 vCPU-minutes."]}}